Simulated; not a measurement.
{"formula": "Li2TlI2Br", "space_group": "P-4m2", "property": "effective masses", "method": {"name": "r²SCAN+rVV10 without spin–orbit coupling or phonons, as the bare bands' conductivity masses, averaged over each edge's carriers at 300 K", "program": "The DFT code and BoltzTraP2 26.3.1", "known_error": "Without spin–orbit coupling, masses in compounds of Tl, Pb, Bi, Po or At can be far off, and in our tests on two lead chalcogenides were about four times the measured ones or more."}, "notes": ["A carrier's mass is the harmonic mean over directions.", "The distance to the next band is the least at one k-point, among the states within 0.1 eV of the edge.", "Spin–orbit coupling on its heavy atoms can change the masses markedly.", "Coordinates of k are in the reciprocal axes of the conventional cell.", "The remaining notes are on the crystal's structure and ground state.", "Without spin–orbit coupling, the gap in r²SCAN+rVV10 of a halide of Tl or Pb is typically about 10% too narrow.", "With spin–orbit coupling a gap in r²SCAN+rVV10 is usually too narrow, so it needn't be nearer the real one than the gap without."], "caution": "Some of these results are doubtful; see the notes after them.", "values": {"electron_mass_mₑ": 0.51, "electron_masses_by_direction_mₑ": {"in the ab plane": 0.43, "along c": 0.8}, "electron_density_of_states_mass_mₑ": 0.5, "effective_density_of_conduction_states_at_300_K_per_cm3": 8.9e+18, "conduction_bottom_at": "A", "distance_to_the_next_conduction_band_eV": 0.21, "hole_mass_mₑ": 1.2, "hole_masses_by_direction_mₑ": {"in the ab plane": 0.78, "along c": 28}, "hole_density_of_states_mass_mₑ": 5.6, "effective_density_of_valence_states_at_300_K_per_cm3": 3.3e+20, "valence_top_at": "X", "distance_to_the_next_valence_band_eV": 0.22}, "structure": {"cell": {"a": 4.246, "c": 10.324}, "sites": [["Li", "2g", 0, 0.5, 0.3674], ["Tl", "1a", 0, 0, 0], ["I", "2f", 0.5, 0.5, 0.1984], ["Br", "1d", 0, 0, 0.5]], "relaxed_in": "r²SCAN+rVV10", "starting_structure": "a calculated one, made by putting other elements into a structure from the Materials Project or the Crystallography Open Database and relaxing it with the learned potential PET-OMat"}, "ground_state": {"method": "r²SCAN+rVV10", "program": "dft", "energy_above_hull_meV_per_atom": 24, "magnetic_order": "none"}, "notes_on_the_results": {"notes": ["HSE06 puts the valence top near k = (0.14, 0.14, 0), so the holes' masses may differ from these."]}, "run_times": {"this_property": ["r²SCAN+rVV10 single point with band energies, 2 runs (6 atoms, 64 k-points): 10 s (bands at 1 k-point) and 16 s (bands at 40 k-points) on 4 vCPUs (Intel Xeon).", "r²SCAN+rVV10 single point with band energies, 5 runs (6 atoms, 64 k-points): from 13 s (bands at 252 k-points) to 14 s (bands at 320 k-points) on 16 vCPUs (Intel Xeon), summing to 69 s.", "BoltzTraP2, band interpolation and Boltzmann transport (6 atoms, 6 bands, 686 irreducible k-points): 17 s on 4 vCPUs (Intel Xeon).", "Together these used 21 vCPU-minutes."]}}